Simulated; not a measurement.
{"formula": "Zr5Sb3", "space_group": "Pnma", "property": "orbital make-up of the electronic states", "method": {"name": "r²SCAN, with Löwdin's projections of the states", "program": "our DFT code", "known_error": "In our tests on 61 crystals, our DFT code and VASP agreed within 0.05 eV on a centre and 1 point on a share nine times in ten, but another choice of orbitals often changes a share by 10 to 60% of itself, and typically moves a centre by 0.1 eV, or by 0.3 for an early metal's d and 0.7 for a metal's p."}, "notes": ["Our DFT code projects the states on free atoms' orbitals, made orthogonal by Löwdin's method, and our own script averages over energy, so counts and shares are approximate.", "A shell's centre is the mean energy of the middle 80% of its filled states, over all its element's atoms, and its marks are the means around their 10% and 90% points. Its count includes its share of the bonds, so a formally empty shell has one too.", "Energies are from the Fermi level, and states are counted down to −17 eV. A shell may have gaps between its marks, so its centre is a mean and needn't be a level. Weight in a distant band can pull a mark far out, and the centre too.", "Densities of states are of both spins, and are converged to about 5%, except beside narrow peaks and in dips. Those at the Fermi level are averaged over about 0.1 eV, so beside a steep edge they take in its tail.", "The rest of the states lies in shells that aren't named, such as most elements' outer s, or in no orbital, as between the atoms. Most metals' empty p shells aren't projected on, so their neighbours' counts and shares take in part of that weight.", "These states are calculated without spin–orbit coupling, which would split Sb 5p."], "values": {"filled_shells": {"Zr 4d": {"electrons_per_atom": 3.2, "centre_eV": -2.02, "lower_mark_eV": -5.6, "upper_mark_eV": -0.4}, "Sb 5s": {"electrons_per_atom": 1.5, "centre_eV": -10.37, "lower_mark_eV": -11.0, "upper_mark_eV": -8.9}, "Sb 5p": {"electrons_per_atom": 3.6, "centre_eV": -3.76, "lower_mark_eV": -5.3, "upper_mark_eV": -2.3}}, "states_at_the_fermi_level_per_eV_per_atom": 0.58, "mean_states_per_eV_per_atom_in_ranges_from_the_fermi_level": {"−1.5 to 0 eV": 0.79, "−0.3 to 0 eV": 0.62, "0 to 0.3 eV": 0.59, "0 to 1.5 eV": 0.76}, "shares_at_the_fermi_level_percent": {"Zr 4d": 86, "Sb 5p": 8, "Sb 5s": 1, "the rest": 6}, "states_at_the_fermi_level_per_eV_per_atom_of_its_element": {"Zr 4d": 0.79, "Sb 5s": 0.009, "Sb 5p": 0.12}}, "structure": {"cell": {"a": 10.848, "b": 8.837, "c": 7.609}, "sites": [["Zr", "4c", 0.0037, 0.25, 0.0276], ["Zr", "4c", 0.2342, 0.25, 0.3187], ["Zr", "4c", 0.2892, 0.25, 0.8297], ["Zr", "8d", 0.0539, 0.0558, 0.6996], ["Sb", "4c", 0.4761, 0.25, 0.0893], ["Sb", "8d", 0.1779, 0.5084, 0.0664]], "relaxed_in": "r²SCAN", "starting_structure": "a calculated one from the Materials Project"}, "ground_state": {"method": "r²SCAN", "program": "our DFT code", "energy_above_hull_meV_per_atom": 12, "magnetic_order": "none"}, "notes_on_the_results": {"notes": ["Within 1.5 eV of the Fermi level the density of states, per eV and atom and averaged over about 0.1 eV, is highest (1.19) at −1.30 eV. It stays above half of that from −1.63 to −0.53 eV, which reaches beyond those 1.5 eV. Within 1.5 eV of the Fermi level it is lowest (0.56) at −0.45 eV."]}, "run_times": {"this_property": ["Our DFT code, r²SCAN single point with density of states (32 atoms, 80 k-points, 432-point k-mesh for the density of states): 3.5 min on 16 vCPUs (AMD EPYC)."]}}